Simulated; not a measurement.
{"series": "Defects on Si's site in Si, at a charge of −1, as scatterers of heat", "what_changes": "the guest", "about": "These values are gathered from the members' own records, and the series may have further members that aren't given here. A pair of members is compared in the methods that have both. The methods disagree on it if two put it in opposite orders, each by more than any stated margin, and it's otherwise too close to tell if one is within that margin. Signs are counted likewise. A percentage is null where the mean size is within the margin. Agreement between methods doesn't show that they're right.", "quantities": [{"quantity": "the thermal resistivity that 1e20 defects per cm³ add at 300 K, in m K/kW", "methods_and_checks": ["Each value is from VASP's force constants in that method, our T-matrix for one defect, and phono3py's Boltzmann equation, with our own sum over the three lowest branches. HSE06 and PBEsol take part of their force constants from r²SCAN, so the three aren't independent. Scattering by free carriers is left out, and for dopants that give them the measured added resistivity is typically four times r²SCAN's. For other impurities r²SCAN's is typically off by a factor of 1.6, either way. Both missed our pass mark of 1.5. Defects nearly always lower the conductivity, so the tally of signs says little here."], "members": [{"member": "Li", "note": "It's rough in r²SCAN and HSE06, for a reason that its own record gives.", "r²SCAN": 18.1, "HSE06": 18.7}, {"member": "B", "r²SCAN": 1.84, "HSE06": 1.72, "PBEsol": 1.89}, {"member": "N", "note": "In r²SCAN the guest has moved 0.8 Å off the site of the Si that it replaces, so it isn't a plain substitution.", "r²SCAN": 8.84, "HSE06": 8.79, "PBEsol": 12.7}, {"member": "O", "note": "It's rough in PBEsol, for a reason that its own record gives. In r²SCAN the guest has moved 1.1 Å off the site of the Si that it replaces, so it isn't a plain substitution, and is more like an interstitial beside a vacancy.", "r²SCAN": 10.6, "HSE06": 10.4, "PBEsol": 15.6}, {"member": "Al", "r²SCAN": 1.35, "HSE06": 1.35, "PBEsol": 1.74}, {"member": "Sc", "note": "It's rough in PBEsol, for a reason that its own record gives.", "r²SCAN": 9.58, "HSE06": 9.36, "PBEsol": 12.8}, {"member": "V", "r²SCAN": 6.17, "HSE06": 6.11, "PBEsol": 7.49}, {"member": "Fe", "r²SCAN": 5.64, "HSE06": 6.08, "PBEsol": 7.41}, {"member": "Ni", "note": "It's rough in r²SCAN and HSE06, for a reason that its own record gives.", "r²SCAN": 18.0, "HSE06": 24.7}, {"member": "Cu", "note": "It's rough in r²SCAN and HSE06, for a reason that its own record gives.", "r²SCAN": 12.5, "HSE06": 13.5}, {"member": "Ga", "r²SCAN": 4.63, "HSE06": 4.47, "PBEsol": 5.0}, {"member": "Y", "note": "It's rough in r²SCAN and HSE06, for a reason that its own record gives. In r²SCAN the guest has moved 0.8 Å off the site of the Si that it replaces, so it isn't a plain substitution.", "r²SCAN": 19.3, "HSE06": 18.1}, {"member": "Nb", "r²SCAN": 9.19, "HSE06": 9.13, "PBEsol": 11.2}, {"member": "Mo", "note": "It's rough in HSE06, for a reason that its own record gives.", "r²SCAN": 8.39, "HSE06": 8.03}, {"member": "Rh", "note": "It's rough in r²SCAN, for a reason that its own record gives.", "r²SCAN": 17.0}, {"member": "In", "r²SCAN": 8.34, "HSE06": 8.1, "PBEsol": 9.32}, {"member": "Er", "note": "It's rough in r²SCAN and HSE06, for a reason that its own record gives. In r²SCAN the guest has moved 0.8 Å off the site of the Si that it replaces, so it isn't a plain substitution.", "r²SCAN": 21.5, "HSE06": 20.7}, {"member": "Ta", "r²SCAN": 13.8, "HSE06": 13.7, "PBEsol": 16.2}, {"member": "W", "note": "It's rough in HSE06, for a reason that its own record gives.", "r²SCAN": 13.5, "HSE06": 13.0}, {"member": "Re", "r²SCAN": 12.1, "HSE06": 11.8, "PBEsol": 13.7}, {"member": "Ir", "note": "It's rough in r²SCAN, for a reason that its own record gives.", "r²SCAN": 21.9}, {"member": "Au", "note": "It's rough in every method, for a reason that its own record gives.", "r²SCAN": 17.8, "HSE06": 17.9, "PBEsol": 21.3}, {"member": "Tl", "r²SCAN": 11.8, "HSE06": 11.6, "PBEsol": 13.2}], "agreement": {"all methods": {"on_each_member's_sign": {"agree": 21, "disagree": 0}, "on_each_pair's_order": {"agree": 201, "disagree": 9}}, "HSE06 against r²SCAN": {"on_each_member's_sign": {"agree": 21, "disagree": 0}, "on_each_pair's_order": {"agree": 204, "disagree": 6}, "mean_difference": 0.203, "mean_absolute_difference_as_percent_of_the_mean_size": 5.8, "mean_absolute_difference_in_changes_between_members_as_percent_of_their_mean_size": 16.6}, "PBEsol against r²SCAN": {"on_each_member's_sign": {"agree": 14, "disagree": 0}, "on_each_pair's_order": {"agree": 88, "disagree": 3}, "mean_difference": 1.99, "mean_absolute_difference_as_percent_of_the_mean_size": 22.9, "mean_absolute_difference_in_changes_between_members_as_percent_of_their_mean_size": 31.9}}}, {"quantity": "the fall in the conductivity, as a mean over directions, at 300 K with 1e20 defects per cm³, in per cent", "methods_and_checks": ["Each value is from VASP's force constants in that method, our T-matrix for one defect, and phono3py's Boltzmann equation, with our own sum over the three lowest branches. HSE06 and PBEsol take part of their force constants from r²SCAN, so the three aren't independent. Scattering by free carriers is left out, and for dopants that give them the measured added resistivity is typically four times r²SCAN's. For other impurities r²SCAN's is typically off by a factor of 1.6, either way. Both missed our pass mark of 1.5. Defects nearly always lower the conductivity, so the tally of signs says little here."], "members": [{"member": "Li", "note": "It's rough in r²SCAN and HSE06, for a reason that its own record gives.", "r²SCAN": 74.2, "HSE06": 75.8}, {"member": "B", "r²SCAN": 22.6, "HSE06": 22.4, "PBEsol": 19.4}, {"member": "N", "note": "In r²SCAN the guest has moved 0.8 Å off the site of the Si that it replaces, so it isn't a plain substitution.", "r²SCAN": 58.4, "HSE06": 59.5, "PBEsol": 61.7}, {"member": "O", "note": "It's rough in PBEsol, for a reason that its own record gives. In r²SCAN the guest has moved 1.1 Å off the site of the Si that it replaces, so it isn't a plain substitution, and is more like an interstitial beside a vacancy.", "r²SCAN": 62.8, "HSE06": 63.5, "PBEsol": 66.6}, {"member": "Al", "r²SCAN": 17.7, "HSE06": 18.4, "PBEsol": 18.1}, {"member": "Sc", "note": "It's rough in PBEsol, for a reason that its own record gives.", "r²SCAN": 60.3, "HSE06": 61.0, "PBEsol": 62.0}, {"member": "V", "r²SCAN": 49.5, "HSE06": 50.6, "PBEsol": 48.8}, {"member": "Fe", "r²SCAN": 47.3, "HSE06": 50.5, "PBEsol": 48.5}, {"member": "Ni", "note": "It's rough in r²SCAN and HSE06, for a reason that its own record gives.", "r²SCAN": 74.1, "HSE06": 80.5}, {"member": "Cu", "note": "It's rough in r²SCAN and HSE06, for a reason that its own record gives.", "r²SCAN": 66.6, "HSE06": 69.3}, {"member": "Ga", "r²SCAN": 42.4, "HSE06": 42.8, "PBEsol": 38.9}, {"member": "Y", "note": "It's rough in r²SCAN and HSE06, for a reason that its own record gives. In r²SCAN the guest has moved 0.8 Å off the site of the Si that it replaces, so it isn't a plain substitution.", "r²SCAN": 75.4, "HSE06": 75.2}, {"member": "Nb", "r²SCAN": 59.3, "HSE06": 60.5, "PBEsol": 58.7}, {"member": "Mo", "note": "It's rough in HSE06, for a reason that its own record gives.", "r²SCAN": 57.1, "HSE06": 57.3}, {"member": "Rh", "note": "It's rough in r²SCAN, for a reason that its own record gives.", "r²SCAN": 73.0}, {"member": "In", "r²SCAN": 57.0, "HSE06": 57.5, "PBEsol": 54.3}, {"member": "Er", "note": "It's rough in r²SCAN and HSE06, for a reason that its own record gives. In r²SCAN the guest has moved 0.8 Å off the site of the Si that it replaces, so it isn't a plain substitution.", "r²SCAN": 77.3, "HSE06": 77.6}, {"member": "Ta", "r²SCAN": 68.7, "HSE06": 69.6, "PBEsol": 67.4}, {"member": "W", "note": "It's rough in HSE06, for a reason that its own record gives.", "r²SCAN": 68.2, "HSE06": 68.6}, {"member": "Re", "r²SCAN": 65.7, "HSE06": 66.4, "PBEsol": 63.6}, {"member": "Ir", "note": "It's rough in r²SCAN, for a reason that its own record gives.", "r²SCAN": 77.7}, {"member": "Au", "note": "It's rough in every method, for a reason that its own record gives.", "r²SCAN": 73.9, "HSE06": 75.0, "PBEsol": 73.0}, {"member": "Tl", "r²SCAN": 65.3, "HSE06": 66.0, "PBEsol": 62.6}], "agreement": {"margin": 1.0, "all methods": {"on_each_member's_sign": {"agree": 21, "disagree": 0}, "on_each_pair's_order": {"agree": 188, "disagree": 4, "too_close_to_tell": 18}}, "HSE06 against r²SCAN": {"on_each_member's_sign": {"agree": 21, "disagree": 0}, "on_each_pair's_order": {"agree": 194, "disagree": 2, "too_close_to_tell": 14}, "mean_difference": 1.15, "mean_absolute_difference_as_percent_of_the_mean_size": 2.0, "mean_absolute_difference_in_changes_between_members_as_percent_of_their_mean_size": 7.6}, "PBEsol against r²SCAN": {"on_each_member's_sign": {"agree": 14, "disagree": 0}, "on_each_pair's_order": {"agree": 81, "disagree": 2, "too_close_to_tell": 8}, "mean_difference": -0.521, "mean_absolute_difference_as_percent_of_the_mean_size": 3.7, "mean_absolute_difference_in_changes_between_members_as_percent_of_their_mean_size": 15.0}}}, {"quantity": "the guest's mean stiffness against being moved alone, as a change in per cent from that of the atom that it replaces", "methods_and_checks": ["Each value is from VASP's force constants in that method, our T-matrix for one defect, and phono3py's Boltzmann equation, with our own sum over the three lowest branches. HSE06 and PBEsol take part of their force constants from r²SCAN, so the three aren't independent. Scattering by free carriers is left out, and for dopants that give them the measured added resistivity is typically four times r²SCAN's. For other impurities r²SCAN's is typically off by a factor of 1.6, either way. Both missed our pass mark of 1.5."], "members": [{"member": "Li", "note": "It's rough in r²SCAN and HSE06, for a reason that its own record gives.", "r²SCAN": -70.0, "HSE06": -70.0}, {"member": "B", "r²SCAN": -6.0, "HSE06": -5.0, "PBEsol": 0.0}, {"member": "N", "note": "In r²SCAN the guest has moved 0.8 Å off the site of the Si that it replaces, so it isn't a plain substitution.", "r²SCAN": 7.0, "HSE06": 11.0, "PBEsol": 4.0}, {"member": "O", "note": "It's rough in PBEsol, for a reason that its own record gives. In r²SCAN the guest has moved 1.1 Å off the site of the Si that it replaces, so it isn't a plain substitution, and is more like an interstitial beside a vacancy.", "r²SCAN": 9.0, "HSE06": 8.0, "PBEsol": 3.0}, {"member": "Al", "r²SCAN": -15.0, "HSE06": -16.0, "PBEsol": -15.0}, {"member": "Sc", "note": "It's rough in PBEsol, for a reason that its own record gives.", "r²SCAN": -28.0, "HSE06": -28.0, "PBEsol": -31.0}, {"member": "V", "r²SCAN": -12.0, "HSE06": -15.0, "PBEsol": -10.0}, {"member": "Fe", "r²SCAN": -27.0, "HSE06": -31.0, "PBEsol": -24.0}, {"member": "Ni", "note": "It's rough in r²SCAN and HSE06, for a reason that its own record gives.", "r²SCAN": -14.0, "HSE06": -21.0}, {"member": "Cu", "note": "It's rough in r²SCAN and HSE06, for a reason that its own record gives.", "r²SCAN": -35.0, "HSE06": -41.0}, {"member": "Ga", "r²SCAN": -18.0, "HSE06": -20.0, "PBEsol": -18.0}, {"member": "Y", "note": "It's rough in r²SCAN and HSE06, for a reason that its own record gives. In r²SCAN the guest has moved 0.8 Å off the site of the Si that it replaces, so it isn't a plain substitution.", "r²SCAN": -49.0, "HSE06": -49.0}, {"member": "Nb", "r²SCAN": -1.0, "HSE06": -3.0, "PBEsol": 0.0}, {"member": "Mo", "note": "It's rough in HSE06, for a reason that its own record gives.", "r²SCAN": 14.0, "HSE06": 12.0}, {"member": "Rh", "note": "It's rough in r²SCAN, for a reason that its own record gives.", "r²SCAN": 15.0}, {"member": "In", "r²SCAN": -20.0, "HSE06": -21.0, "PBEsol": -20.0}, {"member": "Er", "note": "It's rough in r²SCAN and HSE06, for a reason that its own record gives. In r²SCAN the guest has moved 0.8 Å off the site of the Si that it replaces, so it isn't a plain substitution.", "r²SCAN": -48.0, "HSE06": -48.0}, {"member": "Ta", "r²SCAN": 13.0, "HSE06": 10.0, "PBEsol": 13.0}, {"member": "W", "note": "It's rough in HSE06, for a reason that its own record gives.", "r²SCAN": 33.0, "HSE06": 34.0}, {"member": "Re", "r²SCAN": 60.0, "HSE06": 57.0, "PBEsol": 64.0}, {"member": "Ir", "note": "It's rough in r²SCAN, for a reason that its own record gives.", "r²SCAN": 39.0}, {"member": "Au", "note": "It's rough in every method, for a reason that its own record gives.", "r²SCAN": -22.0, "HSE06": -23.0, "PBEsol": -18.0}, {"member": "Tl", "r²SCAN": -28.0, "HSE06": -28.0, "PBEsol": -28.0}], "agreement": {"margin": 2.0, "all methods": {"on_each_member's_sign": {"agree": 19, "disagree": 0, "too_close_to_tell": 2}, "on_each_pair's_order": {"agree": 191, "disagree": 2, "too_close_to_tell": 17}}, "HSE06 against r²SCAN": {"on_each_member's_sign": {"agree": 20, "disagree": 0, "too_close_to_tell": 1}, "on_each_pair's_order": {"agree": 192, "disagree": 0, "too_close_to_tell": 18}, "mean_difference": -1.43, "mean_absolute_difference_as_percent_of_the_mean_size": 7.9, "mean_absolute_difference_in_changes_between_members_as_percent_of_their_mean_size": 8.2}, "PBEsol against r²SCAN": {"on_each_member's_sign": {"agree": 12, "disagree": 0, "too_close_to_tell": 2}, "on_each_pair's_order": {"agree": 83, "disagree": 0, "too_close_to_tell": 8}, "mean_difference": 0.571, "mean_absolute_difference_as_percent_of_the_mean_size": 12.0, "mean_absolute_difference_in_changes_between_members_as_percent_of_their_mean_size": 14.6}}}]}